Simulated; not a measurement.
{"formula": "SrRh6SiAs3", "space_group": "P-6m2", "property": "electron–phonon coupling and superconductivity", "method": {"name": "Harmonic phonons and their coupling to the electrons by linear response in r²SCAN, without spin–orbit coupling, and then the isotropic Eliashberg equations, with an assumed μ* of 0.13, the conventional value (arXiv:cond-mat/9604124), which we take at the phonons' root mean square energy", "program": "dft", "known_error": "In our tests on 39 superconductors it gave 0.3 to 5.5 times the measured transition temperature, and typically 1.3 times, on 20 its λ was typically 1.5 times the value inferred from experiment, and a few metals that hardly superconduct, or don't, got transitions of up to 12 K."}, "notes": ["The mesh of phonons stands for a supercell 11 Å wide. The electrons' smearing of 0.4 eV, with which the phonons were calculated, can hide a weak charge-density wave. For the sums over the Fermi surface, the phonons and their coupling were interpolated onto a much denser mesh.", "A transition temperature of zero means that none was found down to 0.1 K.", "Our own script gets the gap at 0 K, which is Δ and not 2Δ, from the isotropic transition by Mitrović's fit, the coherence length from that gap, and the penetration depth from λ and the plasma energy, as means over directions for a crystal without defects."], "caution": "Some of these results are doubtful; see the notes after them.", "values": {"electron_phonon_coupling_lambda": 0.37, "lambda_by_the_element_that_moves": {"Sr": 0.04, "Rh": 0.23, "Si": 0.01, "As": 0.09}, "three_lowest_branches_share_of_lambda_percent": 13, "most_strongly_coupled_share_of_the_zone_that_gives_half_of_lambda_percent": 46, "superconducting_temperature_K": 0.16, "superconducting_temperature_at_other_mu_star_K": {"0.10": 0.46, "0.16": 0}, "superconducting_temperature_anisotropic_K": 0.2, "superconducting_temperature_by_mcmillans_formula_K": 0.18, "superconducting_temperature_by_allen_and_dynes_formula_K": 0.18, "superconducting_gap_meV": 0.024, "london_penetration_depth_nm": 68, "coherence_length_nm": 2400, "sommerfeld_coefficient_with_phonon_enhancement_mJ_per_K2_per_mol_of_formula_units": 17, "states_of_both_spins_at_fermi_level_per_eV_per_atom": 0.47, "plasma_energy_eV": 3.4, "root_mean_square_fermi_speed_1e6_m_per_s": 0.38, "coupling_weighted_logarithmic_mean_phonon_energy_meV": 18, "coupling_weighted_root_mean_square_phonon_energy_meV": 20, "lambda_times_mean_square_phonon_energy_meV2": 150, "phonon_energy_below_which_half_of_lambda_lies_meV": 19, "highest_phonon_energy_meV": 46}, "structure": {"cell": {"a": 7.194, "c": 3.801}, "sites": [["Sr", "1a", 0, 0, 0], ["Rh", "3j", 0.5324, 0.4676, 0], ["Rh", "3k", 0.2051, 0.7949, 0.5], ["Si", "1c", "1/3", "2/3", 0], ["As", "3k", 0.8085, 0.1915, 0.5]], "relaxed_in": "r²SCAN", "starting_structure": "a calculated one from the Open Quantum Materials Database"}, "ground_state": {"method": "r²SCAN", "program": "dft", "energy_above_hull_meV_per_atom": 0, "magnetic_order": "none"}, "notes_on_the_results": {"notes": ["The density of states is averaged over much less than 0.1 eV, and a mean over that range differs from it.", "The anisotropic transition temperature is from equations that let the gap vary over the Fermi surface, and follow the density of states away from the Fermi level. At a quarter of that temperature, the middle 90% of the states at the Fermi level have gaps of 0.020 to 0.037 meV, a spread of 58% of their mean. With a transition under 1 K, that spread is unsure, and isn't among the values.", "With an eighth of the points on the mesh for the Fermi surface, λ comes out within 1%, and the transition within 0.1 K. The full mesh's density of states is within 3% of the converged one. The phonons' own mesh wasn't refined. At q = (0, 0, 0.5) and q = (0.5, 0, 0.5) in the reciprocal axes of the cell that is given, where a distortion would double the primitive cell, the phonons are merely interpolated, so an instability there could be missed."]}, "run_times": {"this_property": ["r²SCAN single point, 2 runs (11 atoms): 15 s (96 k-points) and 34 s (637 k-points) on 4 vCPUs (Intel Xeon).", "r²SCAN relaxation (11 atoms, 270 k-points, 3 steps): 14 s on 16 vCPUs (Intel Xeon).", "r²SCAN DFPT electron–phonon coupling with its ground state, Boltzmann resistivity and Eliashberg equations (11 atoms, 324 k-points, 12-point q-mesh, 6,144-point fine k- and q-mesh): 7.1 min on 60 vCPUs (AMD EPYC).", "Together these used 7.2 vCPU-hours."]}}